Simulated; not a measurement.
{"formula": "CaLa3Ti4O12", "space_group": "Pm", "property": "a calculation that gave no result", "of": {"calculation": "the electrons' response", "settings": {"functional": "hse06"}}, "method": {"name": "the electrons' response in HSE06, for the crystal as relaxed in r²SCAN+U (U = 1.4 eV on Ti)", "program": "dft"}, "notes": ["The remaining notes are on the crystal's structure and ground state.", "r²SCAN+U can choose the wrong magnetic order, or give one to a crystal that really has none.", "A U can give moments to a compound with one d electron that really has none, as it does the metal SrVO₃, and VO₂, whose ions really pair."], "structure": {"cell": {"a": 5.592, "b": 7.818, "c": 5.597, "beta": 90.84}, "sites": [["Ca", "1a", 0.0081, 0, 0.0062], ["La", "1a", 0.489, 0, 0.5035], ["La", "1b", 0.4983, 0.5, 0.4173], ["La", "1b", 0.9847, 0.5, 0.9208], ["Ti", "2c", 0.4943, 0.2453, 0.9602], ["Ti", "2c", 0.9935, 0.2445, 0.4598], ["O", "1a", 0.5824, 0, 0.9581], ["O", "1a", 0.92, 0, 0.43], ["O", "1b", 0.071, 0.5, 0.48], ["O", "1b", 0.4185, 0.5, 0.9604], ["O", "2c", 0.1968, 0.2042, 0.7459], ["O", "2c", 0.2834, 0.2123, 0.2528], ["O", "2c", 0.7063, 0.2905, 0.6684], ["O", "2c", 0.786, 0.2957, 0.1793]], "relaxed_in": "r²SCAN+U (U = 1.4 eV on Ti)", "starting_structure": "a guess, made by putting other elements into another crystal's structure, and relaxing or resizing it with learned potentials"}, "ground_state": {"method": "r²SCAN+U", "program": "dft", "energy_above_hull_meV_per_atom": 4, "magnetic_order": "antiferromagnetic"}, "notes_on_the_results": {"notes": ["It was stopped before it finished."]}, "run_times": {"this_calculation": ["HSE06 single point (40 atoms, 3×3×3 k-mesh, spin-polarised): 42 min on 16 vCPUs (AMD EPYC).", "HSE06 DFPT permittivity and Born charges with their ground state, unfinished (40 atoms, 3×3×3 k-mesh, spin-polarised): 10 h on 32 vCPUs (AMD EPYC).", "Together these used 331 vCPU-hours."]}}